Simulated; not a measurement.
{"formula": "In4AsP3", "space_group": "Amm2", "property": "a calculation that gave no result", "of": {"calculation": "a switching path"}, "method": {"name": "a switching path, for the crystal as relaxed in r²SCAN+rVV10", "program": "The DFT code for the ground state"}, "caution": "The crystal's structure or ground state is in some doubt; see the notes after the results.", "structure": {"cell": {"a": 4.195, "b": 8.392, "c": 11.87}, "sites": [["In", "2a", 0, 0, 0], ["In", "2a", 0, 0, 0.4955], ["In", "4e", 0.5, 0.2456, 0.2438], ["As", "2b", 0.5, 0, 0.8704], ["P", "2b", 0.5, 0, 0.371], ["P", "4d", 0, 0.2493, 0.6208]], "relaxed_in": "r²SCAN+rVV10", "starting_structure": "a calculated one from the Materials Project"}, "ground_state": {"method": "r²SCAN+rVV10", "program": "dft", "energy_above_hull_meV_per_atom": 4, "magnetic_order": "none"}, "notes_on_the_results": {"notes": ["The polarisation would be the change from a reference, a non-polar structure halfway to the reversed crystal, and each one that DFT was given couldn't be relaxed, or changed too far as it relaxed. The search found only far references, which take a large shear, or a shift of over 1.2 Å for some atom or 0.56 Å as a root mean square. A real crystal may well not switch by so long a route. Of four far references that were found, DFT was given only the nearest two.", "The remaining notes are on the crystal's structure and ground state.", "At its size, the gap in r²SCAN+rVV10 is typically 20 to 40% too narrow, by our tests, and can be under half the real one."]}, "run_times": {"this_calculation": ["The learned potential PET-OMat, screening of polarisation-switching paths (8 atoms, 4 paths): 20 s on 4 vCPUs (AMD EPYC).", "r²SCAN+rVV10 relaxation, 6 runs (8 atoms): from 8 s (240 k-points, 5 steps) to 20 s (84 k-points, 14 steps) on 16 vCPUs (AMD EPYC), summing to 92 s.", "r²SCAN+rVV10 single point (8 atoms, 540 k-points): 9 s on 16 vCPUs (AMD EPYC).", "Together these used 28 vCPU-minutes."]}}